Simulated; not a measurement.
{"formula": "FeRhIrAl", "space_group": "F-43m", "property": "magnetic ground state among collinear orders", "method": {"name": "r²SCAN", "program": "dft", "known_error": "On metals of V to Ni other than oxides and halides in our tests, it told rightly whether a magnet has a net moment or is an antiferromagnet in 82 of 96, made strong magnets' net moments 14% too large on average, and gave moments to 13 of 22 that have no magnetic order. Its competing phases and elements may have used any of our builds. Put on one zero, their energies agreed within 0.13 meV per atom in nine of ten, but about one magnetic run in fifty ended in another state."}, "notes": ["The moments are spins alone, and a site's is that within a sphere whose radius is about 0.4 of its atom's shortest bond.", "The values with spin–orbit coupling rest on a further run, with no atom moved and the spins started along c. All the others leave it out.", "Moments that are too large can reverse the polarisation's sign, as they do in iron.", "r²SCAN puts the magnetic metals Cr, Fe and Co too low in energy beside many of their compounds, so one that has been made can seem unstable, most of all where that element is among its competing phases.", "In our tests r²SCAN made most magnetic metals' net moments too large, a few by over half. A weak moment can be several times too large, and even a large one may not be real."], "caution": "Some of these results are doubtful; see the notes after them.", "structure": {"cell": {"a": 5.991}, "sites": [["Fe", "4a", 0, 0, 0], ["Rh", "4c", 0.25, 0.25, 0.25], ["Ir", "4d", 0.75, 0.75, 0.75], ["Al", "4b", 0.5, 0.5, 0.5]], "relaxed_in": "r²SCAN", "starting_structure": "a calculated one from the Alexandria database"}, "values": {"magnetic_order": "ferromagnetic", "kind_of_order_is_decided_in_this_method": true, "net_moment_μB_per_formula_unit": 4.64, "magnetisation_T": 1.01, "site_moments_μB": {"Fe": 3.43, "Rh": 0.67, "Ir": 0.6}, "spin_polarisation_at_fermi_level_percent": -51, "with_spin_orbit": {"sizes_of_spin_moments_μB": {"Fe": 3.42, "Rh": 0.66, "Ir": 0.59}, "net_spin_moment_μB_per_formula_unit": 4.61}, "without_it_on_the_same_k_points": {"sizes_of_spin_moments_μB": {"Fe": 3.43, "Rh": 0.67, "Ir": 0.6}, "net_spin_moment_μB_per_formula_unit": 4.63}, "list_of_orders": [{"order": "parallel spins", "energy_meV_per_magnetic_atom": 0}, {"order": "spins opposed in 1/3 of the Fe–Fe pairs at 4.24 Å and 1/3 at 5.99 Å", "energy_meV_per_magnetic_atom": 78}, {"order": "spins opposed in 2/3 of the Fe–Fe pairs at 4.24 Å and none at 5.99 Å", "energy_meV_per_magnetic_atom": 123}, {"order": "spins opposed in 2/3 of the Fe–Fe pairs at 4.24 Å and 1/3 at 5.99 Å", "energy_meV_per_magnetic_atom": 131}]}, "ground_state": {"method": "r²SCAN", "program": "dft", "energy_above_hull_meV_per_atom": 3}, "notes_on_the_results": {"notes": ["By their coarse meshes of k-points, the list's energies can be several meV off.", "The polarisation is averaged over about 0.1 eV, and is negative since it favours the minority spin.", "This is the lowest state found from seven collinear starts. The list's distances and energies, per Fe, are from rougher runs with fewer k-points, on the structure relaxed from parallel spins. With the two compared states relaxed and with the full k-points, the best other state of short period (spins opposed in 2/3 of the pairs at 4.24 Å and none at 5.99 Å) lies 122 meV per Fe higher. An order that turns over less often, as with two layers up and two down, or unevenly, as with one spin in four, lies closer to parallel spins, at +78 meV per Fe in the rougher runs, but isn't counted as the best other state. The list leaves out further states, from +173 up.", "It isn't a half-metal: the minority spin has a gap of 0.46 eV, but the Fermi level lies 0.13 eV above it."]}}